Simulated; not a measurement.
{"step": "MoCp2* + H* → Mo(Cp)* + CpH*", "abbreviations": {"CpH": "cyclopentadiene, C5H6", "Cp": "cyclopentadienyl, C5H5"}, "face": "tetragonal MoSi₂(112)", "about": "Part of a network of reactions for the thermal atomic layer deposition of MoSi2 on itself. The slab was cut from the crystal at rev-vdW-DF2's lattice (a = 3.215, c = 7.867 Å), and is 8.3 Å thick, with its lowest 57% of atoms held and Si outermost. In rev-vdW-DF2 it had the lowest surface energy of 19 endings of 9 low-index faces that aren't polar, each in its smallest cell, at chemical potentials midway between those of the film's equilibria with its two neighbouring solids. In rev-vdW-DF2's tests of this slab with Cl, CO and an adatom, a finer k-mesh than the energies' moved an energy of adsorption by up to 0.02 eV (1.8%), a wider cell (where the site was the same) by 0.03 eV (2.3%), and more held layers by 0.09 eV (7.4%), where the percentages are of those energies' mean size. Its outer atoms shift off their symmetric places, in patterns that lie within 0.02 eV a cell of one another. The film is taken to be this form of the crystal, though it may grow in another, or be amorphous.", "method": "Plane-wave PAW DFT in our DFT code. rev-vdW-DF2 made the structures and vibrations, from starts that learned potentials proposed, and r²SCAN+rVV10, optB88-vdW and RPBE are single points on those structures. optB88-vdW is close kin to rev-vdW-DF2, so their agreement shows little, and RPBE has no dispersion, so it binds large fragments too weakly. A star marks what is adsorbed. Each fragment is alone in its cell on a clean face, where a film that grows is crowded and rough. Energies are electronic, with no zero-point energy unless they say so. The slab is Mo32Si80, with its lowest 64 atoms held, in a cell of 1.65 nm² by 25 Å, with a dipole correction. Its k-mesh is 2×2 shifted for structures and 2×2 shifted for energies, which are extrapolated from a Gaussian smearing of 0.2 eV. Each energy had a search for lower electronic states. rev-vdW-DF2's also tested for a magnet, and the other methods have spin only where it found one. Wavenumbers are with the slab held still, so by the reduced mass the stretch of a bond to one of its atoms is too low, by up to about half where that atom is much the lighter. Reactants and products are each at their lowest found, and apart, from runs that aren't among those timed here. Atoms count as bonded within 1.22 times the sum of their covalent radii plus 0.1 Å, and hollows of different stacking aren't told apart.", "search": "The learned potential PET-MAD began 32 scans, and refined the lowest, which it also tried at 24 other places. Another learned potential climbed from 32 copies of the lowest tops. DFT tried 3 of the lowest paths, and a lower one may exist. Moves between sites and conformers are taken to be faster than the step. One calculator jumped between all these structures, which is the likely cause of any warning on its trajectory's energy.", "known_errors": ["Against 15 barriers of small molecules on Ru, Rh, Ir and NiAl, derived from measurements (three are those of functionals that match molecular beams, one of them RPBE), the mean absolute error was 0.41 eV (46% of the mean size) in rev-vdW-DF2, 0.50 (55%) in r²SCAN+rVV10, 0.35 (39%) in optB88-vdW and 0.16 (18%) in RPBE. On average rev-vdW-DF2 put the 7 from the gas 0.56 eV (77%) too low, the 5 splittings on the surface 0.29 eV (31%) too low and the 3 recombinations 0.28 eV (22%) too high. In rev-vdW-DF2, 29 differences between them of over 0.2 eV (0.87 on average) were 58% off, and 86% had the right sign. So rev-vdW-DF2 missed our pass mark (0.2 eV and 25%, with differences under 50% off and 85% right in sign). RPBE met it. Trends between faces are barely tested. No measured case had a halogen, a precursor or a large ligand, or was on Mo or a silicide.", "In all 26 whole reactions that were checked against tabulated enthalpies (of metal halides, carbonyls and RuO₄), all four methods put the way from the gaseous precursor to the film too far uphill, by a mean 1.6 to 1.9 eV a molecule (47% to 57% of the mean size). Their spread doesn't show this error, and how it's shared among the steps is unknown.", "A random 162 steps were searched again on PET-MAD alone, about three times as hard and from another seed. In rev-vdW-DF2 its top was over 0.1 eV lower (about 14% of a typical barrier) in 24, and that much higher in 11. Only 10 of the lower ones were converged saddles that lead to the products, and those were at most 0.5 eV lower.", "As a test of the program alone, VASP made r²SCAN+rVV10 single points on the same structures for 1099 steps of smaller fragments without spin. Its barriers differed from our DFT code's by a mean 0.004 eV (0.6% of their mean size), and by at most 0.03."], "outcome": "The top is a saddle that was converged on DFT's forces, with a negative curvature along its mode. DFT relaxations from its two sides gave the structures before and after it. Those could stop at 0.05 eV/Å, so either may be a shelf and no true minimum. It's the highest point of a path of several stages, not all of which DFT followed.", "top_above_the_reactants_eV": {"rev-vdW-DF2": 1.23, "r²SCAN+rVV10": 1.31, "optB88-vdW": 1.28, "RPBE": 1.33, "range": "0.10 eV, 8% of their mean size (0.08 eV without RPBE)"}, "reaction_energy_eV": {"rev-vdW-DF2": -2.16, "r²SCAN+rVV10": -2.22, "optB88-vdW": -2.06, "RPBE": -2.35, "range": "0.29 eV, 13% of their mean size (0.16 eV without RPBE)", "signs": "agree"}, "rates": {"about": "By transition-state theory, at kT/h over the highest in free energy of the top and the two sides, with no tunnelling, diffusion or count of equivalent paths. Where two fragments meet, a constant is per site, and is to be multiplied by both coverages. The adsorbate's atoms vibrate harmonically on a rigid slab, with imaginary modes and those under 50 cm⁻¹ raised to that, which understates the entropy of what is loosely bound.", "°C": [200, 300, 400], "forward": {"rev-vdW-DF2_zero_point_change_to_the_top_eV": -0.02, "rev-vdW-DF2_prefactor_over_the_top_at_300_°C_per_s": "4.3e+12", "log10_rate_constant_per_s": {"rev-vdW-DF2": [-0.3, 2.0, 3.6], "r²SCAN+rVV10": [-1.2, 1.3, 3.0], "optB88-vdW": [-0.8, 1.5, 3.2], "RPBE": [-1.3, 1.1, 2.8], "range": [1.0, 0.9, 0.8], "range_without_RPBE": [0.9, 0.7, 0.6]}}, "backward": {"rev-vdW-DF2_zero_point_change_to_the_top_eV": -0.18, "rev-vdW-DF2_prefactor_over_the_top_at_300_°C_per_s": "3.2e+13", "log10_rate_constant_per_s": {"rev-vdW-DF2": [-20.8, -14.7, -10.4], "r²SCAN+rVV10": [-22.2, -15.9, -11.4], "optB88-vdW": [-20.3, -14.3, -10.0], "RPBE": [-23.8, -17.2, -12.5], "range": [3.5, 2.9, 2.5], "range_without_RPBE": [1.9, 1.6, 1.4]}}}, "in_rev-vdW-DF2": {"apart": {"MoCp2*": "Mo to 2 Mo and 5 Si; C to 1 Si (×2)", "H*": "H to 1 Si", "Mo(Cp)*": "Mo to 2 Mo and 5 Si", "CpH*": "C to 1 Si (×2)"}, "along_the_path": {"before": {"eV_against_the_top_on_the_structures_mesh": -0.68, "parting_Mo1–C4_Å": 2.69, "forming_C4–H22_Å": 3.02, "bonded": "Mo to 2 Mo and 5 Si; C to 1 Si (×2); H to 1 Si"}, "top": {"eV_against_the_top_on_the_structures_mesh": 0.0, "parting_Mo1–C4_Å": 2.5, "forming_C4–H22_Å": 1.6, "bonded": "Mo to 2 Mo and 5 Si; C to 1 Si (×2)"}, "after": {"eV_against_the_top_on_the_structures_mesh": -0.52, "parting_Mo1–C4_Å": 3.22, "forming_C4–H22_Å": 1.1, "bonded": "Mo to 2 Mo and 5 Si; C to 1 Si (×2)"}}, "at_the_top": {"bonds_to_the_slab_Å": {"Mo1–Si(s)": [2.49, 2.53, 2.58, 2.66, 2.81], "Mo1–Mo(s)": [3.23, 3.41], "C6–Si(s)": [1.98], "C12–Si(s)": [2.1]}, "own_bonds_Å": {"Mo1–C2": 2.52, "Mo1–C4": 2.5, "C2–C4": 1.43, "C4–C6": 1.51, "C6–C8": 1.48, "C2–C10": 1.45, "C8–C10": 1.36, "C12–C14": 1.44, "C14–C16": 1.39, "Mo1–C18": 2.67, "C16–C18": 1.43, "Mo1–C20": 2.67, "C12–C20": 1.47, "C18–C20": 1.42, "Mo1–H22": 1.73}, "bader_charge_e": -0.84, "bader_charges_e": {"Mo1": 0.51, "C2": -0.14, "C4": -0.09, "C6": -0.52, "C8": -0.06, "C10": -0.04, "C12": -0.39, "C14": -0.04, "C16": -0.04, "C18": -0.12, "C20": -0.18}, "work_function_eV": {"clean": 4.59, "with_it": 4.11}, "d_band_centre_of_the_bonded_atoms_when_clean_eV": -0.28, "largest_move_of_a_slab_atom_Å": 0.76, "wavenumbers_cm-1": "701i 54 72 88 104 138 152 166 174 188 203 223 236 253 278 358 547 558 576 591 651 677 723 729 756 771 798 805 815 842 864 878 888 892 924 969 984 1001 1017 1049 1060 1071 1090 1096 1105 1226 1238 1257 1298 1347 1351 1360 1390 1453 1499 1825 3013 3023 3071 3102 3104 3121 3125 3128 3130 3166", "structure_Å": "Mo1 0.00 0.00 0.86; C2 1.28 0.05 3.03; H3 0.55 0.42 3.74; C4 1.28 -1.30 2.57; H5 0.74 -2.10 3.10; C6 2.67 -1.56 2.04; H7 3.08 -2.57 2.11; C8 3.46 -0.40 2.49; H9 4.52 -0.28 2.27; C10 2.63 0.56 2.99; H11 2.92 1.57 3.28; C12 -2.05 2.75 2.13; H13 -1.90 3.82 2.28; C14 -3.32 2.10 2.29; H15 -4.28 2.57 2.11; C16 -3.11 0.78 2.67; H17 -3.88 0.03 2.83; C18 -1.71 0.56 2.85; H19 -1.29 -0.34 3.29; C20 -1.04 1.77 2.56; H21 -0.04 2.08 2.85; H22 0.17 -1.62 1.45; Si(s) 0.02 -0.17 -1.71; Mo(s) -2.43 0.58 -1.18; Mo(s) 0.82 -2.61 -1.16; Si(s) -1.53 -1.63 -0.22; Si(s) 1.67 1.37 -0.45; Si(s) -1.33 2.38 0.18; Si(s) 2.34 -1.05 0.16"}}, "notes": ["Whatever has over nine atoms other than H is in a wider cell than the rest. Each energy is taken against its own cell's clean slab."], "doubts": ["Some of these results are doubtful; see the notes after them."], "notes_on_the_results": {"doubts": ["The top moves distant atoms of the slab by up to 0.51 Å, so its energy may include a change of the face itself."]}, "run_times": ["a search for a fragment's poses with the learned potential PET-MAD (133 atoms): 2,287 s on 16 vCPUs (Intel Xeon).", "a search for a step's saddles with the learned potential PET-MAD (134 atoms): 2,727 s on 16 vCPUs (Intel Xeon).", "rev-vdW-DF2 search for a saddle and its ends in our DFT code, with the learned potential PET-MAD choosing the steps (134 atoms): 1,775 s on 16 vCPUs (AMD EPYC).", "rev-vdW-DF2 relaxation of a slab in our DFT code (112 atoms): 64 s on 16 vCPUs (AMD EPYC).", "rev-vdW-DF2 single point on a slab in our DFT code, with a search for lower electronic states, 3 runs (112 to 134 atoms): 43 to 205 s each on 16 vCPUs (AMD EPYC, Intel Xeon).", "r²SCAN+rVV10 single point on a slab in our DFT code, with a search for lower electronic states, 2 runs (112 to 134 atoms): 109 to 120 s each on 16 vCPUs (AMD EPYC, Intel Xeon).", "optB88-vdW single point on a slab in our DFT code, with a search for lower electronic states, 2 runs (112 to 134 atoms): 34 to 40 s each on 16 vCPUs (AMD EPYC).", "RPBE single point on a slab in our DFT code, with a search for lower electronic states, 2 runs (112 to 134 atoms): 31 to 37 s each on 16 vCPUs (AMD EPYC).", "searches for saddles and their ends with a learned potential, and not DFT (134 atoms): 25 s on one shared H100.", "rev-vdW-DF2 force constants of an adsorbate by finite differences in our DFT code, 4 runs (134 atoms): 579 to 874 s each on 16 vCPUs (AMD EPYC, Intel Xeon)."]}